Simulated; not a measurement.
{"formula": "Ca3Al2P4", "space_group": "C2/c", "property": "a calculation that gave no result", "of": {"calculation": "a search for hops corrected by DFT", "settings": {"ion": "P", "by": "interstitial", "charge": 0, "directions": 3}}, "method": {"name": "a search for hops corrected by DFT, for the crystal as relaxed in r²SCAN", "program": "UPET 0.3.1, and the DFT code"}, "notes": ["The remaining notes are on the crystal's structure and ground state.", "The gap in r²SCAN is typically 20 to 30% too narrow, by our tests."], "structure": {"cell": {"a": 12.631, "b": 9.821, "c": 6.46, "beta": 90.39}, "sites": [["Ca", "4e", 0, 0.0986, 0.25], ["Ca", "8f", 0.1206, 0.3708, 0.972], ["Al", "8f", 0.2037, 0.124, 0.5892], ["P", "8f", 0.1136, 0.3281, 0.4765], ["P", "8f", 0.1558, 0.0859, 0.9359]], "relaxed_in": "r²SCAN", "starting_structure": "a calculated one from the Materials Project"}, "ground_state": {"method": "r²SCAN", "program": "dft", "energy_above_hull_meV_per_atom": 0, "magnetic_order": "none"}, "notes_on_the_results": {"notes": ["No barrier is given for interstitial P in a neutral cell in all three directions, since DFT didn't settle the saddle in 10 steps from the learned potential's structure. The search ran in the learned potential PET-MAD, in a supercell of 72 atoms that repeats every 11.8 Å, with the crystal's lattice held. The supercell is neutral, but its interstitial may pass charge to the crystal's bands, and a real one may be charged. As the potential relaxes it in this supercell, without DFT, the interstitial can rest in several forms. Form A is at (0.03, 0.38, 0.29), with 4 Ca at 2.73 to 2.88 Å and 1 P at 2.21 Å. Form B, which is 0.07 eV higher, is a pair of P atoms 2.15 Å apart that share one P1 site. Form C, which is 0.40 eV higher, is at (0.07, 0.59, 0.16), with 3 Ca at 2.65 to 2.72 Å and 1 P at 2.13 Å. Form D, which is 0.60 eV higher, is at (0.16, 0.54, 0.14), with 2 Ca at 2.67 to 2.76 Å, 2 Al at 2.71 to 2.99 Å and 2 P at 2.22 to 2.34 Å. In r²SCAN, form A is the lowest, and form B is 0.45 eV higher. Energies are counted from the interstitial's lowest form, and the potential's values, in the same supercell, are in brackets. Those values, all of the potential's other figures below and the lengths of the hops come from structures that the potential relaxed and DFT didn't. The interstitial's hops calculated in r²SCAN are one from form A to form D, of 2.83 Å, with its saddle at 0.51 eV (0.82); one from form C to form D, in which 2 atoms move together, by 4.11 and 1.51 Å, at 1.33 eV (1.00); one from form A to form D, in which 2 atoms move, but not in step, by 1.76 and 1.70 Å, at 1.82 eV (0.81). DFT's steps broke off before they had settled the saddle at 1.82 eV and the saddle at 0.51 eV, so each of those energies is only the last step's, and is no result. The potential's own energies, on structures that it relaxed and DFT didn't, give 1.00 eV in this supercell. Taken as they stand, DFT's give a path in all three directions at 1.33 eV. That figure comes from a run that broke down, so it is no result. The path also needs 4 other kinds of hop, with lower saddles, which only the potential calculated. For such a defect a potential can be much farther from DFT than for a simple ion in a salt. In the supercell the potential has 0.81 eV for the saddle that limits its own easiest path, and on the same structures, with no atom moved, a second potential, PET-OMat, has 0.86 eV."]}, "run_times": {"this_calculation": ["The learned potential PET-MAD, relaxations and nudged elastic bands for an interstitial's hops, then single points of the smaller cell in PET-OMat (73 atoms, at least 25 paths, minima and saddles relaxed again with 289 atoms): 2.7 h on 16 vCPUs (AMD EPYC).", "The learned potential PET-MAD, finite-difference Hessian to precondition DFT's steps, 5 runs (73 atoms): 44 to 77 s each on 4 vCPUs, summing to 5.5 min.", "r²SCAN single point, 33 runs (73 atoms, 1 k-point, spin-polarised): 13 to 32 s each on 16 vCPUs, summing to 12 min.", "Together these used 46 vCPU-hours."]}}